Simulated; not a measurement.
{"formula": "Na4Ga3Si3O12Cl", "space_group": "P-43n", "property": "band gap", "method": {"name": "HSE06, without phonons or spin–orbit coupling, but for the values that name the coupling", "program": "dft"}, "values": {"band_gap_eV": 6.02, "gap_type": "direct", "valence_top_at": "Γ", "conduction_bottom_at": "Γ", "least_direct_gap_eV": 6.02, "band_gap_with_spin_orbit_eV": 6.02}, "structure": {"cell": {"a": 8.942}, "sites": [["Na", "8e", 0.1731, 0.1731, 0.1731], ["Ga", "6c", 0.25, 0.5, 0], ["Si", "6d", 0.25, 0, 0.5], ["O", "24i", 0.0738, 0.3663, 0.6507], ["Cl", "2a", 0, 0, 0]], "relaxed_in": "r²SCAN", "starting_structure": "a calculated one from the Materials Project"}, "ground_state": {"method": "r²SCAN", "program": "dft", "energy_above_hull_meV_per_atom": 0, "band_gap_eV": 4.87, "magnetic_order": "none"}, "notes_on_the_results": {"notes": ["Spin–orbit coupling doesn't change the gap in r²SCAN on this structure, and so is taken not to change HSE06's."], "on_the_method": {"known_error": "In our tests on 19 crystals other than halides to which it gave over 6 eV, HSE06 missed the measured gap, mostly an edge of absorption, by 0.65 eV on average, and was usually too narrow."}}, "run_times": {"this_property": ["HSE06 single point with band energies (46 atoms, 3×3×3 k-mesh, bands at 3 k-points): 31 s on 32 vCPUs (AMD EPYC).", "r²SCAN+SOC single point with band energies (46 atoms, 3×3×3 k-mesh, with a search for the band edges over many further k-points): 2.3 min on 16 vCPUs (AMD EPYC).", "Together these used 53 vCPU-minutes.", "Of these, the runs added for a study of the band edges with spin–orbit coupling (methods run: r²SCAN+SOC) used 36 vCPU-minutes.", "A calculation may also rest on runs that weren't added for it."]}}